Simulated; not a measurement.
{"guest": "F", "face": "IrAl(110)", "about": "F on the face and between the atoms under it. That bears on whether it gathers at the face of a growing film of IrAl, or is buried in it. The face was cut from the crystal with a = 3.01 Å, with Al and Ir outermost.", "coverage": "5 F atoms in the cell, or 9.8 on each nm². One goes under the face while the others stay on their sites.", "method": "Plane-wave PAW DFT in VASP 6.6.1, with its usual datasets at 450 eV. rev-vdW-DF2 made the structures, from the proposals of the learned potential PET-MAD. RPBE, BEEF-vdW and r²SCAN+rVV10 are single points on those, with all lengths scaled to each one's own lattice. The face is an ideal one, in a small cell with no other defect, and energies are electronic unless they say otherwise. The slab is Al24Ir24, 10.8 Å thick with its lowest 16 atoms held, in a cell of 0.51 nm² by 24.1 Å. Its k-mesh is 3×3 for structures and 5×5 for energies, which are extrapolated from a Gaussian smearing of 0.2 eV, and have a dipole correction. The slab's runs have no spin, and each state was tested for a magnet from one start in rev-vdW-DF2. Against rev-vdW-DF2's, lengths are +0.8% in RPBE, +0.5% in BEEF-vdW, -0.5% in r²SCAN+rVV10. A depth is measured from the surface that a ball of radius 4 Å traces as it rolls over the film's nuclei. An atom is on the face where that is negative, shallow down to 2.15 Å, and deep from there to 4.3 Å.", "search": "PET-MAD relaxed 64 layers on the lone atom's sites, and DFT 3 of them. The layer is the lowest whose atoms all stay apart and on the face. The atom that goes under is PET-MAD's most weakly bound, among those whose removal moves no other by over 0.9 Å, if there are any. PET-MAD relaxed 480 starts of that atom, on the face and under it, and found 54 minima that leave the other atoms on their sites. DFT relaxed the lowest few of each zone, and also started in up to three shallow holes where PET-MAD has no minimum. A zone's state is the lowest that ended there. Any structure in which whole planes of the film had slid was set aside, even if lower, since these values are for the unfaulted film. PET-MAD then tried 0 bands between near minima, and 0 pushes of the atom. A top is the highest saddle that DFT converged on the lowest route that was found between two states, and was followed down on both sides. A route may begin at any site on the face whose depth is less than −0.8 Å, since moves along the face are taken to be easier. A lower state or route may exist, and a hop this near the face needn't have the bulk's barrier. Last, as a test, each buried state with a film atom over 0.6 Å off its clean site was shaken at random, by about 0.08 Å an atom, and relaxed again. One such shake can miss an unstable state.", "known_errors": ["Our check against measurements, mostly quoted ones, had only lone atoms in pure metals, with no halogen and only two on a lattice site. It added the interstitials' zero-point energies. For the deepest H's energy against the enthalpy of solution in the bulk, in 14 cases (H), rev-vdW-DF2 was off by a mean 0.11 eV (24% of their mean size), and by 21% in the changes between them, which met our mark. The first figure is 42% in RPBE, 52% in BEEF-vdW and 23% in r²SCAN+rVV10. For the face's state against the deepest, beside the enthalpy of segregation, in 15 cases (C, S, Si and H), rev-vdW-DF2 was off by a mean 0.29 eV (23% of their mean size), and by 56% in the changes between them, which missed our mark. The first figure is 25% in RPBE, 25% in BEEF-vdW and 30% in r²SCAN+rVV10. Those on a lattice site were off by 0.70 eV (50%) and 0.75 eV (79%), against measurements that we had marked beforehand as weak.", "For the barriers against measured ones, most of which are of diffusion in the bulk and were set beside the inner hop's, in 15 cases (C, H, N and O), rev-vdW-DF2 was off by a mean 0.24 eV (18% of their mean size), and by 34% in the changes between them, which missed our mark. The first figure is 17% in RPBE, 19% in BEEF-vdW and 19% in r²SCAN+rVV10.", "In random samples, the differences between a case's states and tops moved by a mean 0.01 eV (1% of their mean size) and at most 0.10 eV, in 174 cases, with two more k-points each way in rev-vdW-DF2. Lone atoms' formation energies then moved by a mean 0.01 eV (1% of their mean size) and at most 0.14 eV, in 171 cases. The Bader charges' grid wasn't tested.", "Our DFT code, a second code with its own datasets, differed on the energies between states and tops by a mean 0.02 eV (1% of their mean size) and at most 0.14 eV, in 122 cases, and in r²SCAN+rVV10 by a mean 0.02 eV (1% of their mean size) and at most 0.15 eV, in 122 cases. It didn't repeat the formation energies.", "On lattice sites, a larger slab moved those differences in rev-vdW-DF2 by a mean 0.11 eV (13% of their mean size) and at most 0.53 eV, in 18 cases, and the formation energies by a mean 0.09 eV (5% of their mean size) and at most 0.59 eV, in 20 cases.", "Between the atoms, a larger slab moved those differences in rev-vdW-DF2 by a mean 0.08 eV (4% of their mean size) and at most 0.37 eV, in 9 cases, and the formation energies by a mean 0.05 eV (4% of their mean size) and at most 0.20 eV, in 9 cases.", "With three times the starts, on the same potential, 1 of 119 states and 1 of 15 tops were new or over 0.05 eV lower."], "states": {"on the face": {"mean_formation_energy_eV": {"from": "HF less ½ H2, in the gas", "rev-vdW-DF2": -0.81, "RPBE": -0.51, "BEEF-vdW": -0.8, "r²SCAN+rVV10": -0.92, "range": "0.41 eV, 54% of their mean size", "signs": "agree"}, "in_rev-vdW-DF2": {"depth_Å": -1.64, "height_over_the_clean_face's_outermost_atoms_Å": 1.48, "nearest_neighbours_Å": {"Al": [1.78]}, "nearest_other_guest_Å": 2.65, "bader_charge_e": -0.79, "largest_move_of_a_film_atom_Å": 1.38, "strain_energy_of_the_film_without_its_guests_on_the_structures_mesh_eV": 2.62, "wavenumbers_cm-1": "91 195 446", "it_and_its_neighbours_Å": "F 0.00 0.00 1.48; Al -0.53 1.15 0.23; F -2.18 1.50 1.33; F 0.32 -3.10 2.80; F 3.35 -2.37 1.48; F 3.03 3.03 1.33"}}, "shallow": "No minimum was found that leaves the other atoms on their sites. DFT's starts there ended 1 with a further guest on another site, 1 on the face and 2 with one of the film's atoms moved by over 1.5 Å. The lowest structure at that depth, with one of the film's atoms moved by over 1.5 Å, lies +1.07 eV from the state on the face, in rev-vdW-DF2 on the structures' mesh.", "deep": {"energy_over_that_on_the_face_eV": {"rev-vdW-DF2": 4.77, "RPBE": 4.88, "BEEF-vdW": 4.83, "r²SCAN+rVV10": 5.32, "range": "0.55 eV, 11% of their mean size", "signs": "agree"}, "in_rev-vdW-DF2": {"depth_Å": 2.57, "height_over_the_clean_face's_outermost_atoms_Å": -2.76, "nearest_neighbours_Å": {"Al": [1.79, 2.0]}, "nearest_other_guest_Å": 4.89, "bader_charge_e": -0.93, "largest_move_of_a_film_atom_Å": 1.5, "strain_energy_of_the_film_without_its_guests_on_the_structures_mesh_eV": 5.22, "wavenumbers_cm-1": "237 247 395", "it_and_its_neighbours_Å": "F 0.00 0.00 -2.76; Al 0.61 1.06 -1.46; Al -0.83 -0.97 -4.30; F 1.78 0.94 1.69; F 2.14 3.39 2.98; F 0.00 -2.70 1.49; F -0.20 2.66 1.61"}}}, "barriers": {"from the face to the deep state": "Unknown, which doesn't show that it's high. The search with the potential found no route."}, "doubts": ["Some of these results are doubtful; see the notes after them."], "notes_on_the_results": {"doubts": ["The layer has rebuilt the face, with one of the film's atoms 1.4 Å off its clean site. The film's sites are counted from that form, and other such forms may be lower.", "The deep state has a whole plane of the film shifted sideways by 0.5 Å, so its energy may depend on the slab's size.", "The deep state isn't the lowest that was found. A structure with one of the film's atoms moved by over 1.5 Å lies 2.71 eV lower, in rev-vdW-DF2 on the structures' mesh, and such structures weren't sought for themselves."]}, "run_times": ["rev-vdW-DF2 single points on a crystal at several volumes in VASP (2 atoms): 395 s on 16 vCPUs (AMD EPYC).", "RPBE single points on a crystal at several volumes in VASP (2 atoms): 24 s on 16 vCPUs (AMD EPYC).", "BEEF-vdW single points on a crystal at several volumes in VASP (2 atoms): 438 s on 16 vCPUs (AMD EPYC).", "r²SCAN+rVV10 single points on a crystal at several volumes in VASP (2 atoms): 107 s on 16 vCPUs (AMD EPYC).", "a search with the learned potential PET-MAD, 7 runs (48 to 53 atoms): 31 to 501 s each on 16 vCPUs (AMD EPYC, Intel Xeon).", "rev-vdW-DF2 relaxation of a slab in VASP, with the learned potential PET-MAD choosing the steps, 19 runs (48 to 53 atoms): 235 to 2,510 s each on 16 vCPUs (AMD EPYC, Intel Xeon).", "rev-vdW-DF2 single point on a slab in VASP, with Bader's charges by critic2, 6 runs (48 to 53 atoms): 340 to 574 s each on 16 vCPUs (AMD EPYC, Intel Xeon).", "RPBE, BEEF-vdW and r²SCAN+rVV10 single points on a slab in VASP, 3 runs (48 to 53 atoms): 1,582 to 1,777 s each on 16 vCPUs (AMD EPYC).", "rev-vdW-DF2 test for spin in VASP (48 atoms): 706 s on 16 vCPUs (AMD EPYC).", "rev-vdW-DF2 test for spin, force constants of a guest, and single point without it in VASP, 2 runs (53 atoms): 949 to 1,374 s each on 16 vCPUs (AMD EPYC).", "rev-vdW-DF2 relaxation of a molecule, and its single points in four functionals, in VASP, 2 runs (2 atoms): 132 to 278 s each on 16 vCPUs (AMD EPYC, Intel Xeon)."]}